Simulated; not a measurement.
{"formula": "LuCo4B4", "space_group": "P4_2/nmc", "property": "plasma frequency and Fermi velocity", "method": {"name": "r²SCAN", "program": "The DFT code and BoltzTraP2 26.3.1", "known_error": "In our tests on 28 metals, its plasma frequencies missed the measured ones by 13% in the median and were mostly too high, most of all in the magnets Fe and FeSn, at 1.7 and 2.6 times the measured."}, "notes": ["BoltzTraP2 interpolated the bands from 13506 irreducible k-points. The sums over the Fermi surface are at 300 K, without spin–orbit coupling. The plasma frequency is Drude's, unscreened. All electrons are taken to have one mean free path λ, which isn't calculated. Correlations that make electrons heavier are left out.", "These are the figures of the magnetic order that is given, and can change much with that order.", "The remaining notes are on the crystal's structure and ground state.", "r²SCAN can give a metal moments that are too large, or that the real one lacks, and can choose the wrong order."], "caution": "The crystal's structure or ground state is in some doubt; see the notes after the results.", "values": {"plasma_frequency_eV": 2.1, "rms_fermi_velocity_1e5_m_per_s": 2.18, "resistivity_times_mean_free_path_1e-16_ohm_m2": 28.0, "lowest_plasma_frequency_eV": 1.18, "highest_plasma_frequency_eV": 2.44, "resistivity_times_mean_free_path_along_best_axis_1e-16_ohm_m2": 21.7, "resistivity_times_mean_free_path_along_worst_axis_1e-16_ohm_m2": 67.5}, "structure": {"origin_choice": 2, "cell": {"a": 4.963, "c": 6.867}, "sites": [["Lu", "2a", 0.75, 0.25, 0.75], ["Co", "8g", 0.25, 0.504, 0.6147], ["B", "8g", 0.25, 0.0739, 0.9098]], "relaxed_in": "r²SCAN", "starting_structure": "a calculated one from the Materials Project"}, "ground_state": {"method": "r²SCAN", "program": "dft", "energy_above_hull_meV_per_atom": 0, "magnetic_order": "antiferromagnetic"}, "notes_on_the_results": {"notes": ["The plasma frequency is 2.44 eV in the ab plane and 1.18 along c, with a root mean square of 2.10. On their own k-mesh, these sums have 0.33 states per eV and atom at the Fermi level.", "The resistivity times λ is 21.7 × 10⁻¹⁶ Ω m² in the ab plane and 67.5 along c, with a harmonic mean of 28.0.", "The remaining notes are on the crystal's structure and ground state.", "In its magnetic order, a distortion shifts atoms by up to 0.02 Å, which is averaged out in the structure that is given."]}, "run_times": {"this_property": ["r²SCAN single point with band energies, 130 runs (36 atoms, 256 k-points, spin-polarised): from 53 s (bands at 39 k-points) to 3.7 min (bands at 200 k-points) on 16 vCPUs (AMD EPYC), summing to 5.4 h.", "BoltzTraP2, band interpolation and Boltzmann transport, 5 runs (36 atoms): from 4 s (20 bands, 39 irreducible k-points) to 25 s (22 bands, 2,112 irreducible k-points) on 4 vCPUs, summing to 47 s.", "BoltzTraP2, band interpolation and Boltzmann transport, 2 runs (36 atoms, 22 bands): 2.6 min (6,410 irreducible k-points) and 10 min (13,506 irreducible k-points) on 32 vCPUs (AMD EPYC).", "Together these used 93 vCPU-hours."]}}